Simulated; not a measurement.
{"formula": "WRhIr2", "space_group": "Ama2", "property": "relaxed structure and formation energy", "method": {"name": "r²SCAN", "program": "dft", "known_error": "On alloys and other crystals with few anions or none in our tests, it missed measured formation enthalpies by 0.05 eV per atom and volumes by 1.5% on average. Its competing phases and elements may have used any of our builds. Put on one zero, their energies agreed within 0.13 meV per atom in nine of ten, but about one magnetic run in fifty ended in another state."}, "notes": ["A learned potential took the relaxation's first steps, and DFT finished it. No distortion of lower symmetry was looked for, except any that an order of spins or orbitals brings, so the crystal may be unstable against one.", "The values with spin–orbit coupling rest on a further run, with no atom moved. All the others leave it out.", "The hull is built from a list of measured and predicted phases of these elements, in the same method. Most of those were relaxed by a learned potential and then loosely by DFT, which in a few left the potential's cell as it was.", "In our tests the cohesive energies of 22 transition metals missed by 0.4 eV per atom on average, and a compound carries its elements' errors in proportion.", "The states at the Fermi level are averaged over about 0.1 eV.", "A label such as Ir1 counts that element's sites, in the structure's order.", "The formation energy is relative to bcc W, fcc Rh and fcc Ir.", "Our list of phases has no other structure of this formula, so none was compared."], "structure": {"cell": {"a": 4.381, "b": 9.522, "c": 5.487}, "sites": [["W", "4b", 0.25, 0.1674, 0], ["Rh", "4b", 0.25, 0.4172, 0.2531], ["Ir", "4b", 0.25, 0.1667, 0.502], ["Ir", "4b", 0.25, 0.4178, 0.7525]], "relaxed_in": "r²SCAN", "before_relaxation": {"source": "a calculated one from the Open Quantum Materials Database", "space_group": "Ama2", "cell": {"a": 4.414, "b": 9.593, "c": 5.53}, "sites": [["W", "4b", 0.25, 0.1672, 0], ["Rh", "4b", 0.25, 0.417, 0.2529], ["Ir", "4b", 0.25, 0.1668, 0.5016], ["Ir", "4b", 0.25, 0.4176, 0.752]]}}, "values": {"formation_energy_eV_per_atom": -0.35, "energy_above_hull_meV_per_atom": 0, "cohesive_energy_eV_per_atom": 7.26, "band_gap_eV": 0.0, "states_at_fermi_level_per_eV_per_atom": 0.58, "unenhanced_sommerfeld_coefficient_mJ_per_K2_per_mol_of_atoms": 1.38, "density_g_per_cm3": 19.47, "volume_Å3_per_atom": 14.31, "magnetic_order": "none", "formation_energy_with_spin_orbit_eV_per_atom": -0.344, "band_gap_with_spin_orbit_eV": 0.0, "states_at_fermi_level_with_spin_orbit_per_eV_per_atom": 0.58, "dimensions_of_bonding": 3, "is_polar": true, "nearest_neighbours_Å": {"Ir–Ir": 2.69, "W–Ir": 2.7, "W–Rh": 2.7}, "neighbours": {"W": "4 Rh (2 at 2.70, 1 at 2.74 and 1 at 2.75 Å) and 8 Ir at 2.70 to 2.75 Å [anticuboctahedron]", "Rh": "4 W (2 at 2.70, 1 at 2.74 and 1 at 2.75 Å), 2 Rh at 2.70 Å and 6 Ir (2 at 2.71, 1 at 2.74 and 3 at 2.75 Å) [anticuboctahedron]", "Ir1": "4 W (2 at 2.70, 1 at 2.73 and 1 at 2.75 Å), 4 Ir (2 at 2.71, 1 at 2.74 and 1 at 2.76 Å) and 4 Rh (2 at 2.71 and 2 at 2.75 Å) [anticuboctahedron]", "Ir2": "6 Ir at 2.69 to 2.76 Å, 4 W (2 at 2.72, 1 at 2.74 and 1 at 2.75 Å) and 2 Rh at 2.74 and 2.75 Å [anticuboctahedron]"}, "shortest_distances_of_other_pairs_Å": {"W–W": 3.85}, "lowest_mixture_of_other_formulas": [{"formula": "W2Rh3Ir3", "space_group": "Amm2", "share_of_atoms": 0.5, "formation_energy_eV_per_atom": -0.338, "structure_is_from": "OQMD"}, {"formula": "W2RhIr5", "space_group": "Amm2", "share_of_atoms": 0.5, "formation_energy_eV_per_atom": -0.359, "structure_is_from": "OQMD"}], "energy_above_that_mixture_meV_per_atom": -1}, "notes_on_the_results": {"notes": ["The relaxed crystal is itself among the listed phases, one from OQMD.", "No lower state came from starting with parallel or opposed spins."]}, "run_times": {"relaxation_and_ground_state": ["The learned potential PET-MAD, first guess at the structure, which DFT may not use (8 atoms): 13 s on 4 vCPUs (AMD EPYC).", "r²SCAN single point, 8 runs (8 atoms): from 12 s (320 k-points, light settings) to 33 s (300 k-points, spin-polarised, light settings) on 4 vCPUs (AMD EPYC), summing to 2.9 min.", "r²SCAN single point, 4 runs (16 atoms, spin-polarised, light settings): from 17 s (150 k-points) to 23 s (160 k-points) on 16 vCPUs (AMD EPYC), summing to 78 s.", "r²SCAN relaxation, 2 runs (8 atoms): 11 s (336 k-points, 5 steps) and 19 s (768 k-points, 4 steps) on 16 vCPUs (AMD EPYC).", "r²SCAN single point with band energies (8 atoms, 441 k-points, bands at 317 k-points): 19 s on 16 vCPUs (AMD EPYC).", "r²SCAN single point with density of states (8 atoms, 189 k-points, 1,512-point k-mesh for the density of states): 15 s on 16 vCPUs (AMD EPYC).", "r²SCAN+SOC single point with density of states (8 atoms, 189 k-points, 1,512-point k-mesh for the density of states): 30 s on 16 vCPUs (AMD EPYC).", "Together these used 58 vCPU-minutes."]}}